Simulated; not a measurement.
{"formula": "KAg2AsCl6", "space_group": "R3", "property": "effective masses", "method": {"name": "r²SCAN+rVV10 without spin–orbit coupling or phonons, as the bare bands' conductivity masses, averaged over each edge's carriers at 300 K", "program": "The DFT code and BoltzTraP2 26.3.1", "known_error": "In our tests against HSE06 with spin–orbit coupling, r²SCAN's mean masses were 8% off for the electrons of 12 semiconductors and 13% off for the holes of nine, which were mostly too light."}, "notes": ["A carrier's mass is the harmonic mean over directions.", "The distance to the next band is the least at one k-point, among the states within 0.1 eV of the edge.", "Coordinates of k are in the reciprocal axes of the conventional cell.", "The remaining notes are on the crystal's structure and ground state.", "r²SCAN+rVV10 puts Cu's and Ag's filled d levels too high, so such a compound's gap is typically 1 to 2 eV too narrow, and can close."], "caution": "The crystal's structure or ground state is in some doubt; see the notes after the results.", "values": {"electron_mass_mₑ": 1.6, "electron_masses_by_direction_mₑ": {"in the ab plane": 1.3, "along c": 3.5}, "electron_density_of_states_mass_mₑ": 1.9, "effective_density_of_conduction_states_at_300_K_per_cm3": 6.3e+19, "conduction_bottom_at": "Γ", "distance_to_the_next_conduction_band_eV": 0.21, "hole_mass_mₑ": 2.8, "hole_masses_by_direction_mₑ": {"in the ab plane": 3.1, "along c": 2.4}, "hole_density_of_states_mass_mₑ": 11, "effective_density_of_valence_states_at_300_K_per_cm3": 9.2e+20, "valence_top_at": "zone-boundary point k = (0, 0.5, 1)", "distance_to_the_next_valence_band_eV": 0.0}, "structure": {"cell": {"a": 6.933, "c": 18.473}, "sites": [["K", "3a", 0, 0, 0], ["Ag", "3a", 0, 0, 0.1907], ["Ag", "3a", 0, 0, 0.7309], ["As", "3a", 0, 0, 0.5277], ["Cl", "9b", 0.0212, 0.3472, 0.1145], ["Cl", "9b", 0.0865, 0.722, 0.2726]], "relaxed_in": "r²SCAN+rVV10", "starting_structure": "a calculated one from the Alexandria database"}, "ground_state": {"method": "r²SCAN+rVV10", "program": "dft", "energy_above_hull_meV_per_atom": 62, "magnetic_order": "none"}, "notes_on_the_results": {"notes": ["The valence band comes within 0.02 eV of its top at Γ too.", "The remaining notes are on the crystal's structure and ground state.", "The crystal's relaxation moved far from the starting structure."]}, "run_times": {"this_property": ["r²SCAN+rVV10 single point with band energies (10 atoms, 50 k-points, bands at 40 k-points): 10 s on 4 vCPUs (AMD EPYC).", "r²SCAN+rVV10 single point with band energies, 4 runs (10 atoms, 50 k-points): from 9 s (bands at 283 k-points) to 38 s (bands at 260 k-points) on 16 vCPUs, summing to 88 s.", "BoltzTraP2, band interpolation and Boltzmann transport (10 atoms, 6 bands, 551 irreducible k-points): 8 s on 4 vCPUs (AMD EPYC).", "Together these used 25 vCPU-minutes."]}}